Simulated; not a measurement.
{"formula": "YScV2O8", "space_group": "I-4m2", "property": "orbital make-up of the electronic states", "method": {"name": "r²SCAN, with Löwdin's projections of the states", "program": "our DFT code", "known_error": "In our tests on 61 crystals, our DFT code and VASP agreed within 0.05 eV on a centre and 1 point on a share nine times in ten, but another choice of orbitals often changes a share by 10 to 60% of itself, and typically moves a centre by 0.1 eV, or by 0.3 for an early metal's d and 0.7 for a metal's p."}, "notes": ["Our DFT code projects the states on free atoms' orbitals, made orthogonal by Löwdin's method, and our own script averages over energy, so counts and shares are approximate.", "A shell's centre is the mean energy of the middle 80% of its filled states, over all its element's atoms, and its marks are the means around their 10% and 90% points. Its count includes its share of the bonds, so a formally empty shell has one too.", "What a shell has below the lowest energy that is counted, as in the 2s bands of N, O and F, is left out, so its count can be short.", "Energies are from the valence-band top, and states are counted down to −12 eV. A shell may have gaps between its marks, so its centre is a mean and needn't be a level. Weight in a distant band can pull a mark far out, and the centre too.", "The shares of the highest filled and the lowest empty state are means over any states that are degenerate with them. Those within 0.3 eV can differ, since a flatter band nearby can outweigh that state.", "The rest of the states lies in shells that aren't named, such as most elements' outer s, or in no orbital, as between the atoms. Most metals' empty p shells aren't projected on, so their neighbours' counts and shares take in part of that weight.", "The d shells of Y and Sc are wide enough to take in part of the neighbours' states, so their weight in the filled states can be too high.", "The remaining notes are on the crystal's structure and ground state.", "In our tests on thirteen oxides of pentavalent V, the gap in r²SCAN was from 13% narrower than the measured one to 30% wider, and more often wider."], "structure": {"cell": {"a": 6.968, "c": 6.186}, "sites": [["Y", "2a", 0, 0, 0], ["Sc", "2c", 0, 0.5, 0.25], ["V", "2b", 0, 0, 0.5], ["V", "2d", 0, 0.5, 0.75], ["O", "8i", 0.1923, 0, 0.6717], ["O", "8i", 0.3169, 0, 0.0685]], "relaxed_in": "r²SCAN", "starting_structure": "a calculated one, made by putting other elements into a structure from the Materials Project or the Crystallography Open Database and relaxing it with the learned potential PET-OMat"}, "values": {"filled_shells": {"Y 4d": {"electrons_per_atom": 1.1, "centre_eV": -2.68, "lower_mark_eV": -4.0, "upper_mark_eV": -1.0}, "Sc 3d": {"electrons_per_atom": 1.1, "centre_eV": -2.57, "lower_mark_eV": -3.9, "upper_mark_eV": -1.0}, "V 3d": {"electrons_per_atom": 2.9, "centre_eV": -3.12, "lower_mark_eV": -4.0, "upper_mark_eV": -1.8}, "O 2p": {"electrons_per_atom": 4.8, "centre_eV": -2.06, "lower_mark_eV": -3.8, "upper_mark_eV": -0.5}}, "shares_within_0.3_eV_of_the_valence_band_top_percent": {"O 2p": 98, "the rest": 1}, "shares_within_0.3_eV_of_the_conduction_band_bottom_percent": {"V 3d": 64, "Sc 3d": 17, "O 2p": 11, "Y 4d": 6, "the rest": 1}, "shares_of_the_highest_filled_state_percent": {"O 2p": 99, "the rest": 1}, "shares_of_the_lowest_empty_state_percent": {"V 3d": 66, "Sc 3d": 19, "Y 4d": 8, "O 2p": 7, "the rest": 1}}, "ground_state": {"method": "r²SCAN", "program": "our DFT code", "energy_above_hull_meV_per_atom": 17, "magnetic_order": "none"}, "run_times": {"this_property": ["Our DFT code, r²SCAN single point with density of states (12 atoms, 6×6×6 k-mesh, 12×12×12 k-mesh for the density of states): 17 s on 16 vCPUs (AMD EPYC)."]}}